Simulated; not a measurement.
{"formula": "Mg(O2)F2", "space_group": "C2/m", "property": "electric field gradients and quadrupole couplings", "method": {"name": "r²SCAN+rVV10", "program": "dft", "known_error": "In our tests on 74 crystals, none a known magnet or with a U, 83 quadrupole couplings lay typically 10% from the measured ones, but small ones can be far off, and in four salts with nearly degenerate d orbitals Fe's Mössbauer splittings were mostly 1.6 to 3 times too large."}, "notes": ["The gradients are for atoms at rest. Vzz is the tensor's principal value of largest size. A coupling is the size of eQVzz/h, for the isotope's tabulated quadrupole moment Q (Stone, IAEA, INDC(NDS)-0833, 2021).", "The gradients are those of the magnetic state, whose order, uneven filling of the orbitals or slight distortion can give a site a gradient or an asymmetry that the structure's symmetry forbids. Where it makes a site's atoms differ, the largest is given. An NQR line leaves out the hyperfine field of that order, which would split it.", "The remaining notes are on the crystal's structure and ground state.", "Where the moments lie on non-metals, the gap in r²SCAN+rVV10 can be far narrower than a hybrid functional's.", "r²SCAN+rVV10 can choose the wrong magnetic order, or give one to a crystal that really has none."], "caution": "The crystal's structure or ground state is in some doubt; see the notes after the results.", "values": {"sites": {"Mg": {"Vzz_1e21_V_per_m2": 1.43, "asymmetry": 0.05, "Vzz_axis": "along c", "isotope": "25Mg", "quadrupole_coupling_size_MHz": 6.89, "highest_NQR_line_MHz": 2.07}, "O": {"Vzz_1e21_V_per_m2": 14.3, "asymmetry": 0.03, "isotope": "17O", "quadrupole_coupling_size_MHz": 8.85, "highest_NQR_line_MHz": 2.66}, "F": {"Vzz_1e21_V_per_m2": -3.18, "asymmetry": 0.06}}}, "structure": {"cell": {"a": 5.302, "b": 3.046, "c": 8.068, "beta": 89.94}, "sites": [["Mg", "2a", 0, 0, 0], ["O", "4i", 0.0152, 0, 0.4261], ["F", "4i", 0.333, 0, 0.1157]], "relaxed_in": "r²SCAN+rVV10", "starting_structure": "a calculated one from the Alexandria database"}, "ground_state": {"method": "r²SCAN+rVV10", "program": "dft", "energy_above_hull_meV_per_atom": 81, "magnetic_order": "antiferromagnetic"}, "notes_on_the_results": {"notes": ["The remaining notes are on the crystal's structure and ground state.", "In its magnetic order, a distortion strains the crystal by up to 0.8% and shifts atoms by up to 0.04 Å, which is averaged out in the structure that is given."]}, "run_times": {"this_property": ["r²SCAN+rVV10 single point with electric field gradients (10 atoms, 288 k-points, spin-polarised): 17 s on 16 vCPUs (AMD EPYC)."]}}